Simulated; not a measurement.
{"formula": "CoMnCrO4", "space_group": "P4_122", "property": "lattice thermal conductivity", "of": {"temperature_K": 300}, "method": {"name": "the phonons' Boltzmann equation with three-phonon, four-phonon and isotope scattering but none by spins, and wave-like tunnelling between branches, on forces from r²SCAN+U", "program": "The DFT code, phono3py 4.13 and FourPhonon 1.3, with our own scripts for the force constants", "known_error": "In our test of r²SCAN near 300 K on 44 crystals that are bonded in three dimensions, it lay typically 13% above single crystals' measured values and 50% above polycrystals', and one in ten was off by a factor of 2. None of those was a metal or a magnet, or held hydrogen."}, "notes": ["The conductivity is a mean over directions, for the perfect lattice as it is at 0 K, whether or not that survives to this temperature.", "The forces are those of the ferrimagnetic state that was calculated, at 0 K. Heat that the spins carry is left out, and so is their scattering of phonons. That scattering would lower the lattice's part, above all where the spins are disordered. In our test at 300 K, MnF₂, MnO and MnTe, and NiO and Fe₂O₃ with a U, came out at 0.7 to 1.4 times their measured conductivities, but Cr₂O₃ at 3.4 times.", "The strongest bonds set the cubic forces' share, which says little of a loosely held atom.", "The carriers' medians are weighted by the heat that each mode carries, and that of the free path needn't be the product of the other two. These medians follow whichever modes still carry the heat, so more scattering can raise them.", "Branches are counted from the lowest at each wavevector.", "The phonons' mesh has 245 wavevectors, and a listed mode's share of the heat is that of all its equivalent wavevectors together. The modes nearest Γ also stand for the longer waves that the mesh misses, so their shares, and those of the lowest frequencies, depend on the mesh.", "Tunnelling between branches is in the conductivity, and is left out of the shares of the heat and of the medians.", "The crystal is taken as perfectly ordered, and any mixing of its elements on one kind of site, as in a solid solution, would usually lower the conductivity, and greatly if their masses differ widely.", "An element's sites are numbered in the order in which the structure lists them.", "The heat capacity and the diffusivity too are the vibrations' alone.", "Wavevectors q are in the reciprocal axes of the conventional cell.", "The remaining notes are on the crystal's structure and ground state.", "In our tests on oxides, the gap in r²SCAN with a U missed measured ones by 0.5 eV on average, and was about as often too wide as too narrow.", "r²SCAN+U can choose the wrong magnetic order, or give one to a crystal that really has none."], "caution": "Some of these results are doubtful; see the notes after them.", "structure": {"cell": {"a": 5.831, "c": 8.71}, "sites": [["Co", "4c", 0.2479, 0.2479, 0.375], ["Mn", "4a", 0, 0.252, 0], ["Cr", "4b", 0.5, 0.2507, 0], ["O", "8d", 0.0291, 0.247, 0.7519], ["O", "8d", 0.2476, 0.4813, 0.9826]], "relaxed_in": "r²SCAN+U (U = 2.3 eV on Co, 1.7 eV on Mn and 1 eV on Cr)", "starting_structure": "a calculated one from the Open Quantum Materials Database"}, "values": {"conductivity_W_per_m_K": 16, "conductivity_by_axis_W_per_m_K": {"a": 17, "b": 17, "c": 15}, "isotopically_pure_conductivity_W_per_m_K": 16, "conductivity_in_100_nm_grains_W_per_m_K": 8.2, "conductivity_by_axis_within_one_100_nm_grain_W_per_m_K": {"a": 8.5, "b": 8.5, "c": 7.5}, "frequency_below_which_heat_is_carried_in_100_nm_grains_cm-1": {"50%": 99, "90%": 218}, "percent_of_heat_by_the_lowest_three_branches_in_100_nm_grains": 64, "lattice_thermal_diffusivity_mm2_per_s": 5.6, "isochoric_heat_capacity_MJ_per_m3_K": 2.95, "heat_carriers": {"median_free_path_nm": 98, "median_speed_km_per_s": 4.0, "median_lifetime_ps": 22, "percent_of_heat_capacity_that_carries_half_the_heat": 0.6}, "frequency_below_which_heat_is_carried_cm-1": {"50%": 78, "90%": 143}, "percent_of_heat_by_frequency_cm-1": {"0 to 50": 21, "50 to 75": 27, "75 to 100": 24, "100 to 125": 13, "125 to 150": 6, "150 to 175": 2, "175 to 200": 1, "200 to 225": 1, "over 225": 5}, "percent_of_heat_by_branch": {"1": 19, "2": 36, "3": 25, "4": 6, "5": 4, "6": 1, "7 to 84": 10}, "modes_that_carry_the_most_heat": [{"branch": 3, "at": "q = (1/7, 0, 0)", "equivalent_wavevectors": 4, "frequency_cm-1": 62, "speed_km_per_s": 7.4, "lifetime_ps": 50, "percent_of_heat": 7.5}, {"branch": 3, "at": "q = (1/7, 0, 1/5)", "equivalent_wavevectors": 8, "frequency_cm-1": 84, "speed_km_per_s": 7.3, "lifetime_ps": 26, "percent_of_heat": 6.2}, {"branch": 2, "at": "q = (1/7, 0, 0)", "equivalent_wavevectors": 4, "frequency_cm-1": 33, "speed_km_per_s": 4.1, "lifetime_ps": 130, "percent_of_heat": 6.0}, {"branch": 2, "at": "q = (1/7, 1/7, 1/5)", "equivalent_wavevectors": 8, "frequency_cm-1": 60, "speed_km_per_s": 4.2, "lifetime_ps": 57, "percent_of_heat": 4.1}, {"branch": 2, "at": "q = (1/7, 1/7, 0)", "equivalent_wavevectors": 4, "frequency_cm-1": 51, "speed_km_per_s": 4.3, "lifetime_ps": 80, "percent_of_heat": 3.4}, {"branch": 2, "at": "q = (0, 0, 1/5)", "equivalent_wavevectors": 2, "frequency_cm-1": 33, "speed_km_per_s": 4.0, "lifetime_ps": 150, "percent_of_heat": 3.0}, {"branch": 1, "at": "q = (0, 0, 1/5)", "equivalent_wavevectors": 2, "frequency_cm-1": 28, "speed_km_per_s": 4.0, "lifetime_ps": 130, "percent_of_heat": 2.7}, {"branch": 3, "at": "q = (1/7, 1/7, 1/5)", "equivalent_wavevectors": 8, "frequency_cm-1": 99, "speed_km_per_s": 6.7, "lifetime_ps": 15, "percent_of_heat": 2.6}], "heat_capacity_weighted_anharmonic_linewidth_percent_of_frequency": 1.4, "cubic_forces_at_classical_thermal_displacements_percent_of_harmonic": 16, "four_phonon_percent_of_heat_carrying_phonons_scattering": 2, "tunnelling_percent_of_conductivity": 4}, "ground_state": {"method": "r²SCAN+U", "program": "dft", "energy_above_hull_meV_per_atom": 18, "magnetic_order": "ferrimagnetic"}, "notes_on_the_results": {"notes": ["The force constants were fitted to the forces in 50 randomly displaced supercells, without the long-range forces of Born charges, which couldn't be calculated.", "The conductivity would be 2% higher without four-phonon scattering, and unchanged in the relaxation-time approximation.", "Our own correction for the longest sound waves, which phono3py's mesh samples poorly, gives 17% of the conductivity.", "The grains' walls are taken to scatter every phonon. The conductivity in grains includes 0.63 W/(m K) of tunnelling, which was calculated again with the walls' scattering added to the modes' widths. The values by axis within one grain include tunnelling.", "Tunnelling isn't calculated again for the mean values without four-phonon scattering and with one isotope of each element, but is held at 0.62 W/(m K).", "By the fitted force constants, the lowest optical mode at Γ is 125 cm⁻¹, moving the atoms mostly perpendicular to c, with 50% of its kinetic energy on Co, 22% on Mn, 17% on O and 11% on Cr; and the lowest mode of the waves that double the cell, at Z, is 73 cm⁻¹, moving the atoms mostly perpendicular to c, with 27% of its kinetic energy on Co, 27% on O (15% on O1 and 12% on O2), 25% on Mn and 21% on Cr. A mode can be low because its atoms are heavy, so these shares needn't show which atom is held most loosely.", "A separate calculation of its harmonic spectrum, by frozen waves, found no imaginary mode at its own wavevectors."]}, "run_times": {"this_property": ["Drawing of randomly displaced supercells: 3 s on 4 vCPUs (Intel Xeon).", "r²SCAN+U single point, 54 runs (spin-polarised): from 68 s (84 atoms, 18 k-points) to 31 min (140 atoms, 48 k-points) on 16 vCPUs, summing to 6.0 h.", "PBEsol+U single point, 6 runs (28 atoms, 36 k-points, spin-polarised): 17 to 91 s each on 4 vCPUs (Intel Xeon), summing to 4.9 min.", "PBEsol+U single point (28 atoms, 294 k-points, spin-polarised): 35 s on 16 vCPUs (Intel Xeon).", "PBEsol+U search for the lowest filling of the orbitals (28 atoms, 8 k-points, spin-polarised, light settings): 73 s on 4 vCPUs (Intel Xeon).", "PBEsol+U relaxation, 2 runs (28 atoms, spin-polarised): 22 s (150 k-points, 2 steps) and 24 s (64 k-points, 6 steps) on 16 vCPUs (AMD EPYC).", "PBEsol+U single point with band energies, 2 runs (28 atoms, 294 k-points, spin-polarised): 69 s (bands at 15 k-points) and 82 s (bands at 99 k-points) on 16 vCPUs (Intel Xeon).", "phono3py and FourPhonon, phonon Boltzmann transport with three-phonon scattering and randomly sampled four-phonon processes, after a fit of force constants to given forces (28 atoms, 245 three-phonon q-points): 4.0 min on 16 vCPUs (AMD EPYC).", "Together these used 99 vCPU-hours."]}}